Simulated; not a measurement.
{"formula": "HfNi2As", "space_group": "P6_3/mmc", "property": "electric field gradients and quadrupole couplings", "method": {"name": "r²SCAN", "program": "our DFT code", "known_error": "In our tests on 74 crystals, 83 quadrupole couplings of various elements lay typically 10% from the measured ones, and within 25% four times in five, though small ones can be far off."}, "notes": ["The gradients are for atoms at rest. Vzz is the tensor's principal value of largest size. A coupling is the size of eQVzz/h, for the isotope's tabulated quadrupole moment Q (Stone, IAEA, INDC(NDS)-0833, 2021).", "Spin–orbit coupling is left out, which can move the gradients at and beside Hf. In our tests it moved some heavy elements' by next to nothing, and Bi's in Bi₂Se₃ by over half.", "The gradient at Ni is less sure than the known error says. In our repeats of gradients over 0.3 × 10²¹ V/m² that passed our other checks, our DFT code's and VASP's sizes differed by over a quarter at 17 of 48 sites of Ni and 12 of 44 of Ir, against 4% of all others."], "caution": "Some of these results are doubtful; see the notes after them.", "values": {"sites": {"Hf": {"Vzz_1e21_V_per_m2": -3.25, "asymmetry": 0.0, "isotope": "177Hf", "quadrupole_coupling_size_MHz": 265, "highest_NQR_line_MHz": 56.7}, "Ni": {"Vzz_1e21_V_per_m2": -3.36, "asymmetry": 0.0, "isotope": "61Ni", "quadrupole_coupling_size_MHz": 13.2, "highest_NQR_line_MHz": 6.58}, "As": {"Vzz_1e21_V_per_m2": -1.48, "asymmetry": 0.0, "Vzz_axis": "along c", "isotope": "75As", "quadrupole_coupling_size_MHz": 11.1, "highest_NQR_line_MHz": 5.57}}}, "structure": {"cell": {"a": 3.985, "c": 8.139}, "sites": [["Hf", "2c", "1/3", "2/3", 0.25], ["Ni", "4f", "1/3", "2/3", 0.5892], ["As", "2a", 0, 0, 0]], "relaxed_in": "r²SCAN", "starting_structure": "a guess, made by putting other elements into another crystal's structure, and relaxing or resizing it with learned potentials"}, "ground_state": {"method": "r²SCAN", "program": "our DFT code", "energy_above_hull_meV_per_atom": 62, "magnetic_order": "none"}, "notes_on_the_results": {"notes": ["By Löwdin's projections, As's p orbital along the axis of Vzz holds 1.32 electrons, and the two across it 1.30 each on average. These counts move charge from anions to cations, so they compare only between sites with like neighbours, and to about 0.03 electron. In our tests an imbalance of under 0.2 electron followed the gradient poorly.", "At Hf and Ni, a coarser mesh of k-points may change the gradient by up to a quarter, or by 0.04 × 10²¹ V/m² where it is small."]}, "run_times": {"this_property": ["Our DFT code, r²SCAN single point with electric field gradients (8 atoms, 4,410 k-points): 20 s on 16 vCPUs (AMD EPYC).", "Our DFT code, r²SCAN single point with electric field gradients (8 atoms, 2,048 k-points): 31 s on 4 vCPUs (AMD EPYC).", "Our DFT code, r²SCAN single point (8 atoms, 882 k-points): 28 s on 4 vCPUs (AMD EPYC).", "Together these used 9.3 vCPU-minutes."]}}